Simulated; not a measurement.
{"formula": "KOCN", "space_group": "R3m", "property": "orbital make-up of the electronic states", "method": {"name": "r²SCAN, with Löwdin's projections of the states", "program": "our DFT code", "known_error": "In our tests on 61 crystals, our DFT code and VASP agreed within 0.05 eV on a centre and 1 point on a share nine times in ten, but another choice of orbitals often changes a share by 10 to 60% of itself, and typically moves a centre by 0.1 eV, or by 0.3 for an early metal's d and 0.7 for a metal's p."}, "notes": ["Our DFT code projects the states on free atoms' orbitals, made orthogonal by Löwdin's method, and our own script averages over energy, so counts and shares are approximate.", "A shell's centre is the mean energy of the middle 80% of its filled states, over all its element's atoms, and its marks are the means around their 10% and 90% points. Its count includes its share of the bonds, so a formally empty shell has one too.", "What a shell has below the lowest energy that is counted, as in the 2s bands of N, O and F, is left out, so its count can be short.", "Energies are from the valence-band top, and states are counted down to −12 eV, or −17 for K 3p. A shell may have gaps between its marks, so its centre is a mean and needn't be a level. Weight in a distant band can pull a mark far out, and the centre too.", "The shares of the highest filled and the lowest empty state are means over any states that are degenerate with them. Those within 0.3 eV can differ, since a flatter band nearby can outweigh that state.", "The remaining notes are on the crystal's structure and ground state.", "The gap in r²SCAN is typically 20 to 30% too narrow, by our tests."], "caution": "Some of these results are doubtful; see the notes after them.", "values": {"filled_shells": {"K 3p": {"electrons_per_atom": 6.0, "centre_eV": -11.2, "lower_mark_eV": -11.3, "upper_mark_eV": -11.1}, "C 2p": {"electrons_per_atom": 1.9, "centre_eV": -4.1, "lower_mark_eV": -4.7, "upper_mark_eV": -1.0}, "O 2p": {"electrons_per_atom": 4.7, "centre_eV": -3.68, "lower_mark_eV": -6.4, "upper_mark_eV": -0.2}, "N 2p": {"electrons_per_atom": 3.9, "centre_eV": -1.52, "lower_mark_eV": -4.1, "upper_mark_eV": -0.2}}, "shares_within_0.3_eV_of_the_valence_band_top_percent": {"N 2p": 55, "O 2p": 37, "C 2p": 7, "the rest": 2}, "shares_within_0.3_eV_of_the_conduction_band_bottom_percent": {"C 2p": 1, "O 2p": 1, "N 2p": 1, "the rest": 98}, "shares_of_the_highest_filled_state_percent": {"N 2p": 55, "O 2p": 37, "C 2p": 7, "the rest": 1}, "shares_of_the_lowest_empty_state_percent": {"C 2p": 1, "the rest": 99}}, "structure": {"cell": {"a": 4.149, "c": 15.941}, "sites": [["K", "3a", 0, 0, 0], ["C", "3a", 0, 0, 0.4977], ["O", "3a", 0, 0, 0.5741], ["N", "3a", 0, 0, 0.4233]], "relaxed_in": "r²SCAN", "starting_structure": "a calculated one from the Open Quantum Materials Database"}, "ground_state": {"method": "r²SCAN", "program": "our DFT code", "energy_above_hull_meV_per_atom": 64, "magnetic_order": "none"}, "notes_on_the_results": {"notes": ["The highest energy at which K 3p holds most of the states is −11.09 eV, and the next band begins 4.50 eV above that.", "The rest of the states lies in shells that aren't named, such as most elements' outer s, or in no orbital, as between the atoms. At the conduction-band bottom it is so large that the named shells are a poor description. Most metals' empty p shells aren't projected on, so their neighbours' counts and shares take in part of that weight.", "The remaining notes are on the crystal's structure and ground state.", "The crystal lies 64 meV per atom above another structure of this formula, one from our own calculations in space group R-3c."]}, "run_times": {"this_property": ["Our DFT code, r²SCAN single point with density of states (4 atoms, 7×7×7 k-mesh, 16×16×16 k-mesh for the density of states): 32 s on 4 vCPUs (Intel Xeon)."]}}